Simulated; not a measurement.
{"formula": "BaCuF4", "space_group": "Cmc2_1", "property": "surface energy and band edges", "of": {"face": "(1 1 0)", "termination": "F, with Ba at 0.27 Å beneath it as cut"}, "method": {"name": "r²SCAN on a slab, with HSE06 for the band edges that are marked so", "program": "dft", "known_error": "Magnets with a gap are untested, and on ten faces of other crystals ionisation energies were on average 0.8 eV too low in r²SCAN and 0.4 eV off in HSE06, and up to 1.7 and 1.1 too low."}, "notes": ["The slab was started in the crystal's magnetic order, and no other was tried at the face.", "The band edges are the crystal's own, and leave out the face's states in the gap.", "The moments are sizes, for each element's outermost atoms, however deep those lie. Each is within a sphere whose radius is about 0.4 of its atom's shortest bond, so a change in that bond at the face changes the value by that alone.", "The cut breaks 20.0 Ba–F (2.71 to 2.95 Å) and 5.0 Cu–F (2.29 Å) bonds per nm², for the two new faces together.", "The slab's atoms weren't shaken in DFT, so any distortion that orders the orbitals at the face may have been missed. In our tests with a U on six faces whose ions have a choice of orbitals, shaking lowered two surface energies, by 12 and 23%.", "The slab is bare and stoichiometric. A learned potential (PET-OMat) chose its cut and starting positions, from which r²SCAN relaxed it, with its middle held. A reconstruction may have been missed.", "The remaining notes are on the crystal's structure and ground state.", "r²SCAN can choose the wrong magnetic order, or give one to a crystal that really has none."], "caution": "Some of these results are doubtful; see the notes after them.", "values": {"surface_energy_J_per_m2": 0.55, "ionisation_energy_eV": 4.8, "electron_affinity_eV": 3.61, "ionisation_energy_hse06_eV": 6.55, "electron_affinity_hse06_eV": 2.11, "gap_at_face_eV": 0.86, "filled_surface_states_above_valence_top_eV": 0.33, "tensile_surface_stress_averaged_over_directions_N_per_m": -1.0, "outer_atoms_move_out_from_slab_middle_A": {"F": -0.49}, "moment_within_spheres_of_topmost_atoms_μB": {"Cu": 0.73}, "their_moment_within_spheres_in_the_crystal_μB": {"Cu": 0.74}}, "structure": {"cell": {"a": 4.536, "b": 13.861, "c": 5.481}, "sites": [["Ba", "4a", 0, 0.1339, 0], ["Cu", "4a", 0, 0.4057, 0.0227], ["F", "4a", 0, 0.0717, 0.5181], ["F", "4a", 0, 0.3009, 0.2407], ["F", "4a", 0, 0.3238, 0.7494], ["F", "4a", 0, 0.4817, 0.3193]], "relaxed_in": "r²SCAN", "starting_structure": "a measured one from the Crystallography Open Database", "slab": {"atoms": 72, "thickness_A": 25.9, "surface_cell": {"a": 5.48, "b": 7.29, "gamma": 90.0}}}, "ground_state": {"method": "r²SCAN", "program": "dft", "energy_above_hull_meV_per_atom": 0, "magnetic_order": "antiferromagnetic"}, "notes_on_the_results": {"notes": ["The surface stress isn't converged with thickness: a thinner slab gives -0.8 N/m.", "Another cut of this face, which the learned potential puts about as low or lower, wasn't calculated to the end or failed a check.", "The remaining notes are on the crystal's structure and ground state.", "Learned potentials relaxed some other structures of this formula and put them higher, and DFT didn't calculate them, so one may still be lower.", "Without a U, the gap in r²SCAN of a compound with moments on an open d shell can be several times too narrow."]}, "run_times": {"this_property": ["The learned potential PET-OMat, first guess at the structure, which DFT may not use (24 atoms): 12 s on 4 vCPUs (Intel Xeon).", "The learned potential PET-OMat, screening and relaxations of candidate slabs, 5 runs: from 94 s (at most 200 atoms, 1 face) to 7.7 min (at most 96 atoms, 11 faces) on 16 vCPUs (AMD EPYC), summing to 16 min.", "r²SCAN relaxation in a fixed cell, 8 runs (spin-polarised, cell with vacuum): from 38 s (48 atoms, 6 k-points, 5 steps) to 5.6 min (72 atoms, 16 k-points, 7 steps) on 16 vCPUs (AMD EPYC), summing to 20 min.", "r²SCAN single point, 20 runs (spin-polarised): from 14 s (24 atoms, 45 k-points) to 10 min (72 atoms, 48 k-points, cell with vacuum) on 16 vCPUs (AMD EPYC), summing to 56 min.", "r²SCAN single point (120 atoms, 36 k-points, spin-polarised, cell with vacuum): 8.5 min on 32 vCPUs (AMD EPYC).", "r²SCAN single point with band energies, 3 runs (72 atoms, spin-polarised, cell with vacuum): from 2.7 min (12 k-points, bands at 18 k-points) to 6.7 min (24 k-points, bands at 29 k-points) on 16 vCPUs (AMD EPYC), summing to 14 min.", "r²SCAN single point with band energies (24 atoms, 24 k-points, bands at 1 k-point, spin-polarised): 33 s on 4 vCPUs (AMD EPYC).", "HSE06 single point with band energies (24 atoms, 24 k-points, bands at 3 k-points, spin-polarised): 2.1 min on 16 vCPUs (AMD EPYC).", "HSE06 single point, 2 runs (48 atoms, spin-polarised, cell with vacuum): 44 min (6 k-points) and 71 min (9 k-points) on 16 vCPUs (AMD EPYC).", "Together these used 64 vCPU-hours.", "These runs were for 6 cuts of its faces together."]}}